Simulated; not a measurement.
{"film": "amorphous In–Ga–Zn oxide (In:Ga:Zn = 5:1:6)", "defect": "one added H", "method": "Plane-wave PAW DFT in VASP 6.6.1, with the potentials In_d, Ga_d_GW, Zn, O and H, at 450 eV, in a periodic amorphous cell of about 72 metal atoms, made self-consistent at the one k-point (¼, ¼, ¼). Each run begins with a rough one in PBEsol, which in a charged cell gives a BRMIX warning, as it starts from neutral atoms. Every run is a single point at a structure that r²SCAN relaxed in our DFT code, in a cell that a learned potential had quenched. A defect's structure is a minimum from a search about one site. It needn't be the lowest there, nor its charge the stable one. The cell has one defect for about 100 O, and a uniform background cancels any charge. Its O are matched to the perfect film's by the least movement, which also names any vacant site, and a distance from the defect is from the nearest of that site and its H. r²SCAN and LAK are meta-GGAs, and HSE06 is a screened hybrid. A shift is a core electron's binding energy, as XPS sees it, less its element's mean in the perfect cell. An initial-state shift has no hole, and is that of the depth of r²SCAN's 1s level, for the metals too. A shift with the hole comes from the cost in total energy of taking an electron from one atom's O 1s, In 3d, Ga 2p or Zn 2p shell and out of the cell, while the valence electrons relax, without spin, and the atoms and the other core electrons are held. That cost less the 1s level's depth is set against its mean over eight O, or two atoms of that metal, drawn at random from the perfect cell, and the difference is added to the initial-state shift. A defect's cell is aligned with the perfect one on the levels of the half of the atoms that lie furthest from the defect. The atoms described are any hydroxyl's O, the nearest metal to any H on metal and, where electrons are trapped, the nearby metal or pair of metals whose spheres gain most s electrons in r²SCAN. Beside an H, those must also match the metals that hold the electrons in our DFT code. If that leaves no O or no metal, the most changed one is added, which is that within 4 Å whose 1s level the defect moves most, up or down. In, Ga and Zn count as bonded to O within 2.65, 2.35 and 2.5 Å, and to H within 2.45, 2.2 and 2.25, and H to O within 1.3.", "film's_making": "The film is modelled by 7 cubic, periodic and stoichiometric cells of 162 atoms, with no surface and no hydrogen of their own. A learned potential cooled each from a melt, at 10 K/ps from 1,900 to 700 K, at no pressure. 1 more of this film's cells was dropped for beginning to crystallise. r²SCAN relaxed the cells to zero pressure, though a cube keeps a shear stress of about 1 GPa, and aged them: it put a vacancy (neutral, and +2) or a proton at each O, or a hydride beside each metal atom, relaxed, undid that and relaxed again, and kept any form that was over 0.04 eV lower with no O–O or metal–metal bond. A wider search can still find lower ones. A sputtered or ALD film isn't made so, and its structure may differ.", "known_errors": "An initial-state shift can have the wrong sign beside a defect: in our first 450 or so defects, r²SCAN's hole added 0.4 to 1.0 eV at a hydroxyl, and took 0.3 to 1.0 eV from a metal with trapped electrons, 0.2 ± 0.1 from a hydride's metal and 0.1 ± 0.2 from an O beside a vacancy. Beside a charged defect that was alone, with no free carriers, the shifts would be roughly 0.2 eV higher for each positive charge and lower for each negative one, which can be 100% of them, and that isn't added. The few drawn atoms leave the zero of the shifts with a hole unsure by about 0.04 eV, or 8% of a shift of 0.5 eV. In five defects' cells, a cutoff of 600 eV or four k-points moved r²SCAN's shifts by at most 0.01 eV, or 2% of their mean size. Between gases, such shifts were within about 5% of those of PySCF with all electrons, though each metal had only two or three gases. No larger cell was tried, and no second code has repeated a film.", "lab_check": "Against hydroxyls' measured O 1s shifts in eight crystalline hydroxides and oxyhydroxides, r²SCAN's were 14% (0.16 eV) off on average, mostly too small, which passes our bar of 25%. LAK's and HSE06's were 12% off. In amorphous InGaZnO₄, ZnGa₂O₄ and ZnAl₂O₄, seven separations of O 1s from a metal's line, less the same in that metal's own oxide, were 92% (0.23 eV) off in r²SCAN, which misses that bar, though the sources themselves scatter by 0.1 to 0.3 eV. The shifts of metal–metal bonds in GaSe and InSe had the right sign and were 33% too small, but are too few for a test. No shift at a vacancy or a hydride was checked.", "series": "XPS shifts: added H atoms in amorphous In–Ga–Zn oxide (In:Ga:Zn = 5:1:6)", "cell": {"name": "cell 5, site 123", "atoms_with_no_defect": "In30 Ga6 Zn36 O90", "side_Å": 12.78, "film's_density_g/cm³": 6.14}, "charge": "−1", "hydrogen_is": "a hydroxyl", "atoms_within_4_Å_of_the_defect_or_described_below,_by_their_numbers_in_this_cell,_xyz_in_Å": "H 162: 0.00 0.00 0.00; O 100: -0.95 0.19 0.08; O 151: 1.53 -0.78 0.26; Zn 44: -2.18 -0.96 -0.91; Zn 55: -1.75 1.81 -0.62; Ga 32: 1.03 -1.51 1.87; Zn 45: 1.35 -2.06 -1.13; Zn 46: 2.93 0.55 0.34; O 87: -0.82 -1.98 2.16; O 141: -2.44 0.63 -2.18; O 123: 1.00 -0.22 3.17; O 150: -1.13 1.71 2.65; O 75: 1.08 1.20 -3.11; O 159: 2.51 1.91 1.58; O 118: 0.25 -3.51 -0.49; In 12: -1.23 -0.20 3.35; In 6: 0.85 2.24 2.70; O 73: -0.74 3.30 -1.35; Zn 41: -0.93 0.80 -3.45; O 161: -3.19 2.08 0.70; O 124: -3.77 -1.14 0.26; In 3: -1.74 -3.56 -1.18", "about_this_form": ["A wider search in r²SCAN has since found a lower form at this site and charge.", "In r²SCAN this form's highest filled level lies over the conduction edge or within 0.3 eV of it, so in a larger cell the band may take its electrons.", "Its H is bonded as at charge +1, and metals nearby trap the two further electrons. Except in Ga-rich films with no In, such forms nearly always lie over their site's form at +1 in HSE06, even with the Fermi level at the conduction edge.", "The film doesn't go back once this defect is undone, so its changes include a lasting rearrangement."], "atoms": [{"line": "O 1s of atom 100", "is": "a hydroxyl's O", "neighbours_(and_how_many_O_each_metal_has)": "Zn at 1.94 Å (4 O), Zn at 1.95 Å (3 O); H at 0.976 Å", "from_the_defect_Å": 0.98, "in_the_perfect_film": "Zn at 1.88 Å (3 O), Zn at 1.95 Å (5 O), Zn at 2.03 Å (4 O), In at 2.18 Å (5 O)", "moved_from_there_Å": 2.77, "initial-state_shift_in_r²SCAN_eV": -0.27, "of_which_the_change_from_the_perfect_film_eV": -0.39, "shift_with_the_hole_eV": {"r²SCAN": 0.51, "LAK": 0.61, "HSE06": 0.45}}, {"line": "In 3d of atom 3", "is": "a metal with a share of the trapped electrons", "neighbours": "O at 2.10, 2.15, 2.18 and 2.58 Å; nearest metal Zn at 2.65 Å", "from_the_defect_Å": 4.13, "in_the_perfect_film": "O at 2.06, 2.10, 2.12, 2.18 and 2.28 Å; nearest metal Zn at 3.11 Å", "moved_from_there_Å": 0.4, "s_electrons_gained_in_r²SCAN": 0.16, "initial-state_shift_in_r²SCAN_eV": 0.38, "of_which_the_change_from_the_perfect_film_eV": 0.06, "shift_with_the_hole_eV": {"r²SCAN": -0.22, "LAK": -0.24, "HSE06": -0.24}}], "other_atoms_within_4_Å": {"columns": "the atom (and its neighbours), its distance from the defect in Å, its initial-state shift in r²SCAN, and the change in that from the perfect film, in eV", "rows": ["O 151 (GaZn2) 1.74 0.27 0.26", "Zn 44 (3 O) 2.55 0.62 -0.22", "Zn 55 (4 O) 2.60 -0.05 -0.18", "Ga 32 (4 O) 2.62 -0.10 0.14", "Zn 45 (4 O) 2.71 0.08 0.46", "Zn 46 (4 O) 3.00 -0.35 0.02", "O 87 (In2GaZn) 3.04 -0.16 -0.13", "O 141 (InZn3) 3.33 0.21 -0.33", "O 123 (In3Ga) 3.33 -0.34 0.12", "O 150 (In3) 3.35 -0.71 -0.41", "O 75 (In2Zn2) 3.50 -0.08 0.08", "O 159 (InZn2) 3.53 -0.45 0.09", "O 118 (In2Zn) 3.55 -0.49 0.11", "In 12 (5 O) 3.58 -0.59 -0.08", "In 6 (5 O) 3.60 -0.18 0.03", "O 73 (InZn2) 3.64 0.12 0.31", "Zn 41 (4 O) 3.66 0.25 0.11", "O 161 (In2Zn2) 3.87 -0.06 -0.05", "O 124 (Zn4) 3.94 0.03 -0.62"]}, "initial-state_shifts_in_r²SCAN_of_the_cell's_89_O_other_than_a_hydroxyl's": {"mean_change_from_the_perfect_film_of_the_11_within_4_Å_eV": -0.05, "greatest_eV": {"here": 0.97, "at_the_same_sites_in_the_perfect_film": 0.98}, "number_over_+0.8_eV": {"here": 1, "at_the_same_sites_in_the_perfect_film": 3}}, "rough_addition_to_the_shifts_beside_the_defect_if_it_were_alone,_with_no_background_or_free_carriers,_as_a_point_charge_in_the_film's_calculated_static_permittivity_eV": -0.2, "mean_seconds_for_one_hole_on_16_vCPUs,_with_the_last_two_starting_from_r²SCAN's_orbitals": {"the start in PBEsol": 242, "r²SCAN": 387, "LAK": 558, "HSE06": 2823}, "run_times": ["r²SCAN ground state, with core levels and field gradients, in VASP, 2 runs (162 to 163 atoms): 504 to 755 s each on 16 vCPUs (AMD EPYC, Intel Xeon).", "single points with a core hole in r²SCAN, then LAK, then HSE06, in VASP, 2 runs (163 atoms): 3,430 to 4,595 s each on 16 vCPUs (AMD EPYC, Intel Xeon).", "LAK ground state, with core levels and field gradients, in VASP (163 atoms): 967 s on 16 vCPUs (AMD EPYC).", "HSE06 ground state, with core levels and field gradients, in VASP (163 atoms): 3,094 s on 16 vCPUs (Intel Xeon)."]}